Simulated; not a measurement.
{"formula": "Cs3PO4", "space_group": "Pnma", "property": "lattice thermal conductivity", "of": {"temperature_K": 300}, "method": {"name": "the phonons' Boltzmann equation with three-phonon, four-phonon and isotope scattering, and wave-like tunnelling between branches, on forces from r²SCAN", "program": "The DFT code, phono3py 4.13 and FourPhonon 1.3, with our own scripts for the force constants", "known_error": "In our tests near 300 K, some in PBEsol, crystals that were too anharmonic for this method or had imaginary modes came out at 0.3 to 4 times the measured value."}, "notes": ["The crystal is taken as perfectly ordered, and any mixing of its elements on one kind of site, as in a solid solution, would usually lower the conductivity, and greatly if their masses differ widely.", "An element's sites are numbered in the order in which the structure lists them.", "Wavevectors q are in the reciprocal axes of the conventional cell.", "The remaining notes are on the crystal's structure and ground state.", "The gap in r²SCAN is typically 20 to 30% too narrow, by our tests."], "caution": "Some of these results are doubtful; see the notes after them.", "structure": {"cell": {"a": 12.239, "b": 8.933, "c": 6.478}, "sites": [["Cs", "4c", 0.0762, 0.25, 0.1404], ["Cs", "8d", 0.1452, 0.0081, 0.6824], ["P", "4c", 0.3877, 0.25, 0.7737], ["O", "4c", 0.2781, 0.25, 0.8956], ["O", "4c", 0.4837, 0.25, 0.9319], ["O", "8d", 0.1053, 0.6069, 0.1382]], "relaxed_in": "r²SCAN", "starting_structure": "a calculated one from the Materials Project"}, "values": {"conductivity_W_per_m_K": null}, "ground_state": {"method": "r²SCAN", "program": "dft", "energy_above_hull_meV_per_atom": 0, "magnetic_order": "none"}, "notes_on_the_results": {"notes": ["The conductivity isn't settled, since the calculation gives its phonons a mean width of 16.2% of their frequencies, counting none as over 100%, which is too wide for the method, whose limit is 8%. That width may be the method's error, since the crystal has stiff bonds, with phonons up to 1033 cm⁻¹, and where such bonds swing, as in a molecular ion, this method can overstate four-phonon scattering. Without four-phonon scattering, whose calculated rates are unsure once they are so high, the mean width would be 6.6%. The fitted force constants give no imaginary phonon.", "The solution itself came to 0.47 W/(m K), as a mean over directions. That and the figures below may be far off, and count as no values. In our tests, crystals that were too anharmonic mostly came out at 0.4 to 0.9 times their measured conductivities, but CuI at 4 times. The force constants were fitted to the forces in 46 randomly displaced supercells, with Born charges found by perturbation theory with r²SCAN.", "By direction, the solution came to 0.55 W/(m K) along a, 0.42 along b and 0.45 along c.", "The heat capacity is 1.47 MJ/(m³ K). In displacements as large as classical thermal motion's, the cubic forces are 17% of the harmonic ones. The strongest bonds set that figure, which says little of a loosely held atom. Over all the modes, most of which carry little heat, the phonons' widths are on average 16.2% of their frequencies, and would be 6.6% without four-phonon scattering. Four-phonon collisions make 22% of the scattering of those that carry the heat.", "Half of the heat is carried by phonons below 23 cm⁻¹, and nine tenths below 88, in a spectrum that reaches 1033 and whose widest gap runs from 556 to 896. Half is carried by free paths of over 9.7 nm, in modes that hold 0.38% of the heat capacity. Half is carried by phonons that are faster than 1.6 km/s, and half by those that live longer than 5.4 ps. These medians follow whichever modes still carry the heat, so more scattering can raise them.", "By frequency, in steps of 20 cm⁻¹ from zero, the shares of the heat are 42, 36, 8, 4, 2, 0, 0, 1 and 3%, with 4% above 180. By branch, counted from the lowest at each wavevector, the first 6 carry 24, 23, 23, 2, 3 and 2%, and the other 90 together 22%.", "These are the 8 modes with the largest shares of the heat on this mesh of 175 wavevectors, each with its number of equivalent wavevectors, its frequency, speed and lifetime, and their joint share: branch 3 at q = (1/5, 0, 0), ×2, 18 cm⁻¹, 3.2 km/s, 21 ps, 8.2%; branch 2 at q = (0, 0, 1/7), ×2, 13 cm⁻¹, 1.8 km/s, 32 ps, 5.6%; branch 1 at q = (1/5, 0, 0), ×2, 10 cm⁻¹, 1.8 km/s, 46 ps, 5.3%; branch 3 at q = (1/5, 0, 1/7), ×4, 29 cm⁻¹, 3.1 km/s, 6.3 ps, 5.2%; branch 3 at q = (0, 0, 1/7), ×2, 22 cm⁻¹, 2.9 km/s, 5.6 ps, 2.7%; branch 3 at q = (0, 1/5, 0), ×2, 22 cm⁻¹, 2.8 km/s, 5.7 ps, 2.6%; branch 3 at q = (1/5, 1/5, 0), ×4, 30 cm⁻¹, 2.8 km/s, 3.8 ps, 2.6%; branch 2 at q = (1/5, 0, 0), ×2, 11 cm⁻¹, 2.0 km/s, 15 ps, 2.2%. The modes nearest Γ also stand for the longer waves that the mesh misses, so their shares, and those of the lowest frequencies, depend on the mesh. The four-phonon rates are sampled at random, so the lifetime and share of a mode that is scattered mostly that way can be far off.", "It would be 21% higher without four-phonon scattering, the same with one isotope of each element, and the same by relaxation times. Tunnelling between modes gives 49% of it, or 0.23 W/(m K), which is left out of the shares of the heat above. Our own correction for the longest sound waves, which phono3py's mesh samples poorly, gives 9% of the conductivity. In grains of 100 nm, whose walls scatter every phonon, it is 0.44 W/(m K), or 94% as much. That includes 0.23 W/(m K) of tunnelling, which was calculated again with the walls' scattering added to the modes' widths. Of the heat in those grains, tunnelling aside, half is carried below 26 cm⁻¹ and nine tenths below 118, and the lowest three branches carry 65%. With tunnelling, the conductivity within such a grain is 0.48 W/(m K) along a, 0.41 along b and 0.42 along c. Tunnelling isn't calculated again for the mean values without four-phonon scattering and with one isotope of each element, but is held at 0.23 W/(m K).", "By the fitted force constants, the lowest optical mode at Γ is 31 cm⁻¹, with 98% of its kinetic energy on Cs (49% on Cs2 and 49% on Cs1); and the lowest mode of the waves that double the cell, at q = (1/2, 0, 0), is 24 cm⁻¹, moving the atoms mostly along c, with 83% of its kinetic energy on Cs (55% on Cs2 and 27% on Cs1) and 12% on O. Under 40 cm⁻¹ the fit can be off by tens of cm⁻¹, and can hide a weak instability. A mode can be low because its atoms are heavy, so these shares needn't show which atom is held most loosely.", "At 300 K its phonons are strongly damped. Heat then also shifts their frequencies, which is left out, and can change the value by a third or more. The widths and the four-phonon share may be too high, and the conductivity too low, since the crystal has stiff bonds, with phonons up to 1033 cm⁻¹, and where such bonds swing, as in a molecular ion, this method can overstate four-phonon scattering.", "A separate calculation of its harmonic spectrum, by frozen waves, found no imaginary mode at its own wavevectors."]}, "run_times": {"this_property": ["Drawing of randomly displaced supercells: 2 s on 4 vCPUs (AMD EPYC).", "r²SCAN single point, 50 runs: from 11 s (96 atoms, 2 k-points) to 52 s (160 atoms, 4 k-points) on 16 vCPUs (AMD EPYC), summing to 19 min.", "r²SCAN DFPT permittivity and Born charges with their ground state (32 atoms, 18 k-points, further k-points of its own for the field's response): 31 s on 16 vCPUs (Intel Xeon).", "phono3py and FourPhonon, phonon Boltzmann transport with three-phonon scattering and randomly sampled four-phonon processes, after a fit of force constants to given forces (32 atoms, 175 three-phonon q-points): 6.7 min on 16 vCPUs (AMD EPYC).", "Together these used 7.0 vCPU-hours."]}}